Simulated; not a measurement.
{"formula": "Ba4Sb2O", "space_group": "I4/mmm", "property": "orbital make-up of the electronic states", "method": {"name": "r²SCAN+rVV10, with Löwdin's projections of the states", "program": "our DFT code", "known_error": "In our tests on 61 crystals, our DFT code and VASP agreed within 0.05 eV on a centre and 1 point on a share nine times in ten, but another choice of orbitals often changes a share by 10 to 60% of itself, and typically moves a centre by 0.1 eV, or by 0.3 for an early metal's d and 0.7 for a metal's p."}, "notes": ["Our DFT code projects the states on free atoms' orbitals, made orthogonal by Löwdin's method, and our own script averages over energy, so counts and shares are approximate.", "A shell's centre is the mean energy of the middle 80% of its filled states, over all its element's atoms, and its marks are the means around their 10% and 90% points. Its count includes its share of the bonds, so a formally empty shell has one too.", "What a shell has below the lowest energy that is counted, as in the 2s bands of N, O and F, is left out, so its count can be short.", "Energies are from the valence-band top, and states are counted down to −12 eV, or −17 for Ba 5p and Sb 5s. A shell may have gaps between its marks, so its centre is a mean and needn't be a level. Weight in a distant band can pull a mark far out, and the centre too.", "The shares of the highest filled and the lowest empty state are means over any states that are degenerate with them. Those within 0.3 eV can differ, since a flatter band nearby can outweigh that state.", "The rest of the states lies in shells that aren't named, such as most elements' outer s, or in no orbital, as between the atoms. Most metals' empty p shells aren't projected on, so their neighbours' counts and shares take in part of that weight.", "The empty d shell of Ba is projected on for the shares, and not for the counts.", "The d shell of Ba is wide enough to take in part of the neighbours' states, so its weight in the filled states can be too high.", "These states are calculated without spin–orbit coupling, which would split Ba 5p and Sb 5p.", "The remaining notes are on the crystal's structure and ground state.", "Without spin–orbit coupling, a narrow gap in r²SCAN+rVV10 of a compound of Sb, Te, Hg or Tl can be too wide as well as too narrow.", "With spin–orbit coupling a gap in r²SCAN+rVV10 is usually too narrow, so it needn't be nearer the real one than the gap without."], "structure": {"cell": {"a": 5.247, "c": 18.236}, "sites": [["Ba", "4c", 0, 0.5, 0], ["Ba", "4e", 0, 0, 0.1704], ["Sb", "4e", 0, 0, 0.3623], ["O", "2a", 0, 0, 0]], "relaxed_in": "r²SCAN+rVV10", "starting_structure": "a calculated one from the Materials Project"}, "values": {"filled_shells": {"Ba 5p": {"electrons_per_atom": 5.9, "centre_eV": -13.34, "lower_mark_eV": -13.8, "upper_mark_eV": -12.6}, "Sb 5s": {"electrons_per_atom": 1.8, "centre_eV": -7.76, "lower_mark_eV": -7.9, "upper_mark_eV": -7.7}, "Sb 5p": {"electrons_per_atom": 4.9, "centre_eV": -0.95, "lower_mark_eV": -1.6, "upper_mark_eV": -0.5}, "O 2p": {"electrons_per_atom": 5.3, "centre_eV": -2.73, "lower_mark_eV": -3.3, "upper_mark_eV": -1.8}}, "shares_within_0.3_eV_of_the_valence_band_top_percent": {"Sb 5p": 82, "Ba 5d": 13, "O 2p": 1, "the rest": 5}, "shares_within_0.3_eV_of_the_conduction_band_bottom_percent": {"Ba 5d": 89, "Sb 5p": 6, "the rest": 5}, "shares_of_the_highest_filled_state_percent": {"Sb 5p": 95, "the rest": 5}, "shares_of_the_lowest_empty_state_percent": {"Ba 5d": 96, "the rest": 4}}, "ground_state": {"method": "r²SCAN+rVV10", "program": "our DFT code", "energy_above_hull_meV_per_atom": 0, "magnetic_order": "none"}, "notes_on_the_results": {"notes": ["The highest energy at which Ba 5p holds most of the states is −12.32 eV, and the next band begins 4.15 eV above that."]}, "run_times": {"this_property": ["Our DFT code, r²SCAN+rVV10 single point with density of states, 2 runs (7 atoms, 6×6×6 k-mesh, 11×11×11 k-mesh for the density of states): 9 to 34 s each on 16 vCPUs (AMD EPYC).", "Of these, the runs added for the analysis of the shells used 2.4 vCPU-minutes.", "Of these, the runs added for the analysis of the band edges used 9.1 vCPU-minutes."]}}